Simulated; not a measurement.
{"formula": "PbYCuO3", "space_group": "Cmcm", "property": "spin–orbit splittings at the band edges", "method": {"name": "r²SCAN with spin–orbit coupling", "program": "dft", "known_error": "In our tests on 11 semiconductors with no atom heavier than tellurium, r²SCAN's split-off energies were typically 5% under the measured ones (in Carrier and Wei, arXiv:cond-mat/0403409), while its gaps are usually too narrow, and its spin splittings have had only one test against measurement (Sakano et al., arXiv:1205.3005)."}, "notes": ["The bands, and so the gap, were made self-consistent with spin–orbit coupling, with no atom moved.", "The crystal has an inversion, which with time reversal keeps every level twofold, so no band's spins are split.", "Coordinates of k are in the reciprocal axes of the conventional cell.", "The remaining notes are on the crystal's structure and ground state.", "r²SCAN binds monovalent Cu in oxides too weakly against divalent Cu and the metal, by about 0.1 eV for each Cu atom in our test against measurement. So it makes Cu₂O unstable against CuO and Cu, though the real one is stable.", "r²SCAN puts Cu's and Ag's filled d levels too high, so such a compound's gap is typically 0.8 to 1.5 eV too narrow, and can close.", "With spin–orbit coupling a gap in r²SCAN is usually too narrow, so it needn't be nearer the real one than the gap without."], "values": {"r²SCAN_gap_without_the_coupling_eV": 2.21, "r²SCAN_gap_with_the_coupling_eV": 2.09, "valence_top_at": "near k = (0.31, 0.98, 0.5)", "conduction_bottom_at": "near k = (0.41, 0.97, 0)", "valence_spin_splitting_meV": 0, "valence_spin_splitting_coefficient_α_eV_Å": 0, "conduction_spin_splitting_meV": 0, "conduction_spin_splitting_coefficient_α_eV_Å": 0}, "structure": {"cell": {"a": 3.584, "b": 13.226, "c": 8.188}, "sites": [["Pb", "4c", 0, 0.3166, 0.25], ["Y", "4a", 0, 0, 0], ["Cu", "4c", 0, 0.6285, 0.25], ["O", "4c", 0, 0.9277, 0.25], ["O", "8f", 0, 0.3912, 0.5306]], "relaxed_in": "r²SCAN", "starting_structure": "a calculated one from the Open Quantum Materials Database"}, "ground_state": {"method": "r²SCAN", "program": "dft", "energy_above_hull_meV_per_atom": 66, "magnetic_order": "none"}, "notes_on_the_results": {"notes": ["Without the coupling, neither edge is a threefold level that lies clear of the other bands, so no split-off energy is given."]}, "run_times": {"this_property": ["r²SCAN+SOC single point with band energies (12 atoms, 60 k-points, with a search for the band edges over many further k-points): 15 s on 16 vCPUs (Intel Xeon)."]}}